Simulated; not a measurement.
{"formula": "Zr2TiAu", "space_group": "Ama2", "property": "magnetic ground state among collinear orders", "method": {"name": "r²SCAN", "program": "dft", "known_error": "On metals with no moment on V to Ni or in an f shell in our tests, it told rightly whether a magnet has a net moment or is an antiferromagnet in 4 of 7, gave moments to 7 of 18 that have no magnetic order, and made weak magnets' moments several times too large. Its competing phases and elements may have used any of our builds. Put on one zero, their energies agreed within 0.13 meV per atom in nine of ten, but about one magnetic run in fifty ended in another state."}, "notes": ["The moments are spins alone, and a site's is that within a sphere whose radius is about 0.4 of its atom's shortest bond.", "A label such as Zr2 counts that element's sites, in the structure's order.", "The values with spin–orbit coupling rest on a further run, with no atom moved and the spins started along c. All the others leave it out.", "r²SCAN can give a metal moments that are too large, or that the real one lacks, and can choose the wrong order."], "caution": "Some of these results are doubtful; see the notes after them.", "structure": {"cell": {"a": 5.393, "b": 7.634, "c": 7.588}, "sites": [["Zr", "4a", 0, 0, 0], ["Zr", "4b", 0.25, 0.1254, 0.3874], ["Ti", "4b", 0.25, 0.3771, 0.1354], ["Au", "4b", 0.25, 0.2519, 0.7573]], "relaxed_in": "r²SCAN", "starting_structure": "a calculated one from the Open Quantum Materials Database"}, "values": {"magnetic_order": "antiferromagnetic", "kind_of_order_is_decided_in_this_method": true, "net_moment_μB_per_formula_unit": 0.0, "site_moments_μB": {"Zr2": [0.05, -0.05], "Ti": [0.58, -0.58]}, "with_spin_orbit": {"sizes_of_spin_moments_μB": {"Ti": 0.56}}, "without_it_on_the_same_k_points": {"sizes_of_spin_moments_μB": {"Ti": 0.57}}, "list_of_orders": [{"order": "the ground state's order (spins opposed in all of the Ti–Ti pairs at 3.28 Å, none at 5.04 Å, all at 5.37 Å and none at 5.40 Å)", "energy_meV_per_magnetic_atom": -19.4}, {"order": "spins opposed in none of the Ti–Ti pairs at 3.28 Å, all at 5.04 Å, all at 5.37 Å and none at 5.40 Å", "energy_meV_per_magnetic_atom": -18.7}, {"order": "spins opposed in half of the Ti–Ti pairs at 5.37 Å and none at 5.40 Å (0.5 μB on only half of the Ti)", "energy_meV_per_magnetic_atom": -7.6}, {"order": "no moments", "energy_meV_per_magnetic_atom": 0}]}, "ground_state": {"method": "r²SCAN", "program": "dft", "energy_above_hull_meV_per_atom": 28}, "notes_on_the_results": {"notes": ["By their coarse meshes of k-points, the list's energies can be several meV off.", "Spins are opposed in all of the Ti–Ti pairs at 3.28 Å. The spins form alternating (101) layers, 2.2 Å apart.", "This is the lowest state found from ten collinear starts. The list's distances and energies, per Ti, are from rougher runs with fewer k-points, on the structure relaxed from parallel spins. With the two compared states relaxed and with the full k-points, this state lies 22 meV per Ti below the state without moments."]}}